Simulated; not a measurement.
{"formula": "KBi3O4Br2", "space_group": "Amm2", "property": "spin–orbit splittings at the band edges", "method": {"name": "r²SCAN with spin–orbit coupling", "program": "dft", "known_error": "In our tests on 11 semiconductors with no atom heavier than tellurium, r²SCAN's split-off energies were typically 5% under the measured ones (in Carrier and Wei, arXiv:cond-mat/0403409), while its gaps are usually too narrow, and its spin splittings have had only one test against measurement (Sakano et al., arXiv:1205.3005)."}, "notes": ["The bands, and so the gap, were made self-consistent with spin–orbit coupling, with no atom moved.", "Coordinates of k are in the reciprocal axes of the conventional cell.", "The remaining notes are on the crystal's structure and ground state.", "With spin–orbit coupling a gap in r²SCAN is usually too narrow, so it needn't be nearer the real one than the gap without."], "structure": {"cell": {"a": 5.625, "b": 5.616, "c": 13.19}, "sites": [["K", "2a", 0, 0, 0], ["Bi", "2a", 0, 0, 0.2909], ["Bi", "2b", 0.5, 0, 0.4564], ["Bi", "2b", 0.5, 0, 0.7899], ["O", "8f", 0.2616, 0.2381, 0.3709], ["Br", "2a", 0, 0, 0.6403], ["Br", "2b", 0.5, 0, 0.1285]], "relaxed_in": "r²SCAN", "starting_structure": "a calculated one, made by putting other elements into a structure from the Materials Project or the Crystallography Open Database and relaxing it with the learned potential PET-OMat"}, "values": {"r²SCAN_gap_without_the_coupling_eV": 2.76, "r²SCAN_gap_with_the_coupling_eV": 2.31, "valence_top_at": "near k = (0.44, 0.35, 0.99)", "conduction_bottom_at": "near k = (0.08, 0, 1)", "valence_spin_splitting_meV": 27, "conduction_spin_splitting_meV": 290, "conduction_spin_splitting_coefficient_α_eV_Å": 1.6}, "ground_state": {"method": "r²SCAN", "program": "dft", "energy_above_hull_meV_per_atom": 8, "magnetic_order": "none"}, "notes_on_the_results": {"notes": ["Without the coupling, neither edge is a threefold level that lies clear of the other bands, so no split-off energy is given.", "Spins at the valence edge: the band's two branches lie 27 meV apart, with their spins along [1 0 0]. The edge is a valley away from the k-points at which time reversal makes them meet, so it has no linear coefficient. Of such points the band comes nearest to the edge at the zone-boundary point k = (0.5, 0.5, 0.5), 88 meV lower, near which its branches part by 2αk, with α of 0.08 eV Å roughly along [0 1 0], under 0.05 along [1 0 0], and next to nothing at right angles to both.", "Spins at the conduction edge: the band's two branches lie 293 meV apart. The edge lies 0.093 Å⁻¹ from the zone-boundary point k = (0, 0, 1), where time reversal makes them meet, and 67 meV lower than the band there. Near that point they part by 2αk, with a linear coefficient α of 1.60 eV Å along [1 0 0], 1.51 along [0 1 0], and next to nothing at right angles to both. The spins circle round the point at right angles to k, in Rashba's pattern. Their component along any one axis makes up at most 56% of their squared length, with each direction of k weighted by its splitting squared. Rashba's pattern makes up 100% of the spins' squared length, with the same weights.", "The remaining notes are on the crystal's structure and ground state.", "The crystal lies 8 meV per atom above another structure of this formula, one built by analogy with a form of LiBi₃O₄Br₂, in space group Cmcm.", "Without spin–orbit coupling, a wide gap in r²SCAN of an oxide of Bi is typically within about 10% of the measured edge of absorption."]}, "run_times": {"this_property": ["r²SCAN+SOC single point with band energies (10 atoms, 48 k-points, with a search for the band edges over many further k-points): 48 s on 16 vCPUs (AMD EPYC)."]}}